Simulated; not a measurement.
{"formula": "Sr2NiRh2", "space_group": "Cmce", "property": "orbital make-up of the electronic states", "method": {"name": "r²SCAN, with Löwdin's projections of the states", "program": "our DFT code", "known_error": "In our tests on 61 crystals, our DFT code and VASP agreed within 0.05 eV on a centre and 1 point on a share nine times in ten, but another choice of orbitals often changes a share by 10 to 60% of itself, and typically moves a centre by 0.1 eV, or by 0.3 for an early metal's d and 0.7 for a metal's p."}, "notes": ["Our DFT code projects the states on free atoms' orbitals, made orthogonal by Löwdin's method, and our own script averages over energy, so counts and shares are approximate.", "A shell's centre is the mean energy of the middle 80% of its filled states, over all its element's atoms, and its marks are the means around their 10% and 90% points. Its count includes its share of the bonds, so a formally empty shell has one too.", "Energies are from the Fermi level, and states are counted down to −12 eV. A shell may have gaps between its marks, so its centre is a mean and needn't be a level. Weight in a distant band can pull a mark far out, and the centre too.", "Densities of states are of both spins, and are converged to about 5%, except beside narrow peaks and in dips. Those at the Fermi level are averaged over about 0.1 eV, so beside a steep edge they take in its tail.", "The rest of the states lies in shells that aren't named, such as most elements' outer s, or in no orbital, as between the atoms. Most metals' empty p shells aren't projected on, so their neighbours' counts and shares take in part of that weight.", "The empty d shell of Sr is projected on for the shares, and not for the counts.", "The d shell of Sr is wide enough to take in part of the neighbours' states, so its weight at the Fermi level can be too high.", "The remaining notes are on the crystal's structure and ground state.", "r²SCAN can give a metal moments that are too large, or that the real one lacks, and can choose the wrong order."], "caution": "The crystal's structure or ground state is in some doubt; see the notes after the results.", "structure": {"cell": {"a": 5.304, "b": 10.501, "c": 7.853}, "sites": [["Sr", "8f", 0, 0.157, 0.4066], ["Ni", "4a", 0, 0, 0], ["Rh", "8e", 0.25, 0.419, 0.25]], "relaxed_in": "r²SCAN", "starting_structure": "a calculated one, made by putting other elements into a structure from the Materials Project or the Crystallography Open Database and relaxing it with the learned potential PET-OMat"}, "values": {"filled_shells": {"Ni 3d": {"electrons_per_atom": 8.8, "centre_eV": -1.79, "lower_mark_eV": -3.2, "upper_mark_eV": -0.6}, "Rh 4d": {"electrons_per_atom": 8.7, "centre_eV": -2.08, "lower_mark_eV": -3.5, "upper_mark_eV": -0.7}}, "states_at_the_fermi_level_per_eV_per_atom": 0.5, "mean_states_per_eV_per_atom_in_ranges_from_the_fermi_level": {"−1.5 to 0 eV": 1.38, "−0.3 to 0 eV": 0.58, "0 to 0.3 eV": 0.55, "0 to 1.5 eV": 0.56}, "shares_at_the_fermi_level_percent": {"Rh 4d": 54, "Ni 3d": 25, "Sr 4d": 10, "the rest": 11}, "states_at_the_fermi_level_per_eV_per_atom_of_its_element": {"Sr 4d": 0.13, "Ni 3d": 0.61, "Rh 4d": 0.67}}, "ground_state": {"method": "r²SCAN", "program": "our DFT code", "energy_above_hull_meV_per_atom": 11, "magnetic_order": "antiferromagnetic", "kind_of_order_is_decided_in_this_method": false}, "notes_on_the_results": {"notes": ["Within 1.5 eV of the Fermi level the density of states, per eV and atom and averaged over about 0.1 eV, is highest (2.16) at −1.20 eV. Within 1.5 eV of the Fermi level it is lowest (0.43) at +1.45 eV.", "The remaining notes are on the crystal's structure and ground state.", "The magnetic order is undecided, since the lowest states are too close to rank with confidence."]}, "run_times": {"this_property": ["Our DFT code, r²SCAN single point with density of states, 2 runs (20 atoms, 140 k-points, 819-point k-mesh for the density of states, spin-polarised): 1.9 min each on 16 vCPUs (AMD EPYC).", "Of these, the runs added for the analysis of the shells (methods run: r²SCAN) used 30 vCPU-minutes.", "Of these, the runs added for the analysis of the Fermi level (methods run: r²SCAN) used 31 vCPU-minutes.", "A calculation may also rest on runs that weren't added for it."]}}